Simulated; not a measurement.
{"material": "amorphous SiO₂/largely crystalline HfO₂ with an oxide layer of 75% Te and 25% Zr", "family": "dipole layers between amorphous silica and largely crystalline hafnia", "design": {"dopant": "Te", "codopant": "Zr", "share": 25}, "added_cations_1e14_per_cm2": {"Te": 5.44, "Zr": 1.81}, "method": "Learned potentials made this structure. NEP89 quenched the two films, and PET-MAD relaxed them, and then, with every mass set to 25 u, melted the middle of the stack at 5000 K, held it at 3200 K for 4.5 ps, cooled it to 1400 K in 9 ps and then to 100 K, and relaxed it. r²SCAN at 500 eV (PAW, Γ point, dipole correction) then relaxed it for up to 12 steps, towards 0.12 eV/Å. Atoms tagged 0 stayed where the potentials put them, and those tagged 2 moved as one body. The undoped stacks' and crystalline oxides' values were calculated beforehand in the DFT code, with the same PAW files. A threshold shift is the vacuum step of a blank, which is the same stack with a layer of HfO₂, less this stack's.", "check_against_measurements": "This method missed its check: for six elements, differences between mean shifts were 0.32 V off, where 0.25 was allowed and predicting no change gives 0.44. That supports a large change's direction, and not its size. The other quantities are unchecked. No measured shift was compared for Te. No measured shift was compared for Zr.", "limits": "There is no silicon channel, gate metal or fixed charge, and the layer was put at the interface by hand. The potentials have no explicit long-range electrostatics. PET-MAD's energies favour large dipoles more than r²SCAN's do, so it probably exaggerates differences between layers. The slab's free faces can set its gap. The melt's height is fixed by an assumed volume for each oxide, which the added thickness mostly repeats.", "note": "This is one small glass. Its step scatters from glass to glass by 0.6 to 1.2 V, depending on the layer, so only the mean of many is a prediction. A state's shares are as the DFT code divides it among the atoms, and another division would give other shares.", "zero_of_the_shifts": "The blank only adds HfO₂ to HfO₂, which should shift nothing, yet its vacuum step lies 0.26 ± 0.05 V from that of the stack with no layer, for an unknown cause. So the zero of these shifts is unsure by about that much, and those from the blank were mostly more negative than the measured ones.", "threshold_shift_of_all_cells_V": {"mean": -0.697, "standard_error": 0.067, "cells": 126, "mean_from_the_stack_with_no_layer": -0.439}, "r2SCAN": {"vacuum_step_hafnia_less_silica_eV": -0.863, "slab_gap_eV": 3.551, "highest_filled_state_shares": {"O": 0.75, "Si": 0.01, "Hf": 0.01, "Te": 0.21, "Zr": 0.02}, "lowest_empty_state_shares": {"O": 0.46, "Si": 0.03, "Hf": 0.01, "Te": 0.47, "Zr": 0.02}, "threshold_shift_V": -1.032, "largest_force_left_eV_per_angstrom": 0.67, "dopants": {"Te": {"effective_coordination_number": 3.35, "oxygen_bond_angstrom": 1.934, "share_of_its_oxygens_on_Si": 0.41, "share_of_its_oxygens_on_Hf": 0.36}, "Zr": {"effective_coordination_number": 4.89, "oxygen_bond_angstrom": 2.051, "share_of_its_oxygens_on_Si": 0.3, "share_of_its_oxygens_on_Hf": 0.4}}, "Si_O_Si_bridges": 42, "oxygens_on_one_Si": 12, "O_O_bonds": 0}, "structure_from_the_learned_potentials": {"cell_angstrom": [10.5, 10.5, 30.0], "elements": "O O O O Si Si O Si Si Si Si O O Si O O O O Si O O O Si O O O Si Si O Si Si Si Si O O O O Si O O O Si O Si O O O O Si O O O O O O Si Si O Si O O O O O Si O O O O Si O O Hf O O O O O O O O O O O O O O Hf O Hf O Hf O O Hf O O O O O Hf Hf O Hf O O O O O Hf O Hf Hf Hf O Hf O Hf O Hf O O O O O O Hf Hf Hf O Hf O O O Hf Hf Hf O O O O Hf Hf O O Te O Te O O Te Te O Te O O O O O O O O Zr Zr O O Te O", "tags": "111001101011111101001001001001000101011101111011100000110100111010100101112111121122211222112212121121212222222112221212121211122212112121121112111111111111111111111111", "positions_angstrom": [[8.411, 1.926, 12.354], [0.737, 8.42, 12.189], [1.571, 5.652, 11.193], [1.158, 9.436, 7.386], [10.282, 9.322, 8.192], [7.684, 5.763, 15.399], [6.786, 1.281, 10.41], [3.871, 9.848, 6.701], [9.787, 2.213, 13.139], [7.702, 5.45, 6.652], [3.637, 0.296, 9.571], [4.009, 6.758, 10.872], [1.74, 3.105, 10.666], [7.44, 7.637, 11.216], [6.461, 10.489, 12.554], [9.576, 1.823, 14.69], [6.388, 6.367, 6.453], [2.704, 7.056, 13.122], [8.786, 3.986, 9.045], [4.925, 8.612, 6.531], [10.266, 4.476, 9.507], [4.45, 1.598, 9.022], [5.206, 7.167, 7.214], [0.536, 1.499, 12.36], [5.641, 7.363, 8.778], [8.546, 9.056, 5.613], [3.014, 6.0, 11.925], [4.771, 2.083, 7.509], [7.656, 3.997, 5.918], [1.301, 4.519, 10.039], [1.164, 9.407, 5.774], [3.706, 4.853, 8.109], [9.131, 0.048, 6.016], [6.618, 6.299, 10.855], [3.899, 6.18, 7.173], [7.951, 3.598, 10.357], [9.299, 10.493, 7.645], [7.603, 9.472, 13.178], [7.012, 9.024, 10.42], [7.706, 9.586, 14.782], [9.624, 7.906, 7.732], [9.944, 8.804, 11.313], [3.64, 4.626, 12.479], [7.305, 2.514, 11.351], [4.648, 10.143, 10.669], [0.422, 7.996, 5.366], [2.228, 0.631, 10.294], [9.009, 9.713, 12.339], [5.27, 6.311, 9.959], [3.931, 3.467, 7.277], [6.352, 2.299, 7.377], [4.395, 0.877, 6.466], [0.125, 0.099, 5.309], [2.744, 9.601, 5.516], [6.265, 0.767, 19.044], [1.933, 1.722, 11.511], [9.46, 7.758, 6.096], [9.042, 7.457, 11.015], [7.792, 2.586, 6.723], [8.871, 6.288, 5.876], [8.778, 6.19, 14.213], [6.095, 3.208, 12.211], [8.48, 5.652, 16.818], [8.246, 1.367, 5.733], [6.227, 10.356, 10.937], [8.867, 2.793, 7.934], [9.968, 3.838, 12.854], [2.251, 5.004, 8.808], [7.91, 5.144, 8.258], [1.715, 8.301, 13.493], [3.472, 9.816, 8.288], [10.343, 9.393, 9.836], [2.081, 2.583, 19.303], [3.334, 7.73, 19.074], [1.555, 9.523, 24.688], [5.846, 9.488, 20.753], [0.881, 4.313, 18.966], [0.6, 6.034, 20.779], [6.259, 4.257, 18.978], [6.798, 6.025, 24.691], [3.658, 0.967, 18.802], [3.377, 4.387, 19.142], [1.87, 7.773, 22.871], [9.613, 9.528, 24.639], [9.609, 6.032, 24.646], [8.818, 4.326, 18.973], [0.585, 2.574, 20.787], [5.65, 0.775, 24.26], [4.4, 4.282, 22.678], [8.242, 6.028, 23.169], [5.862, 6.017, 20.778], [4.739, 7.762, 20.527], [4.4, 0.775, 22.673], [7.126, 4.277, 22.875], [7.334, 6.032, 19.326], [7.124, 0.776, 22.875], [3.312, 6.066, 21.054], [4.356, 6.035, 24.636], [8.521, 5.97, 21.021], [4.761, 2.497, 14.564], [5.654, 4.277, 24.263], [4.813, 0.768, 20.562], [7.124, 7.777, 22.878], [4.78, 4.277, 20.561], [1.873, 0.775, 22.871], [9.652, 0.777, 22.685], [9.612, 2.526, 24.64], [6.799, 9.527, 24.691], [1.87, 4.279, 22.866], [2.988, 9.524, 23.155], [4.357, 9.528, 24.628], [10.054, 0.767, 20.572], [2.047, 9.481, 19.288], [0.407, 0.775, 24.266], [9.651, 4.279, 22.686], [5.65, 7.776, 24.264], [1.107, 0.777, 19.129], [0.408, 4.276, 24.267], [7.58, 9.486, 17.24], [0.405, 7.774, 24.269], [0.611, 9.498, 20.812], [1.554, 6.022, 24.689], [8.575, 9.532, 20.999], [1.555, 2.529, 24.682], [5.852, 2.528, 20.757], [5.138, 9.308, 14.352], [7.368, 2.492, 19.235], [2.99, 6.026, 23.158], [8.24, 9.527, 23.167], [4.357, 2.527, 24.627], [9.978, 4.275, 20.634], [6.798, 2.526, 24.687], [6.153, 7.712, 18.96], [3.321, 9.632, 20.906], [8.242, 2.526, 23.166], [9.932, 7.791, 20.611], [2.989, 2.528, 23.153], [3.295, 2.469, 20.962], [8.54, 2.546, 20.956], [9.652, 7.774, 22.685], [3.827, 0.494, 16.007], [2.112, 6.06, 19.374], [7.364, 9.463, 19.261], [4.399, 7.775, 22.675], [3.178, 1.586, 12.508], [5.274, 4.105, 13.708], [7.704, 2.275, 17.065], [9.173, 1.216, 16.591], [0.248, 4.564, 15.306], [6.628, 7.004, 15.522], [0.505, 7.954, 16.804], [6.222, 8.858, 15.956], [8.646, 7.692, 19.102], [10.457, 5.456, 13.715], [1.86, 9.185, 17.131], [6.981, 4.395, 14.93], [4.877, 4.898, 9.259], [0.869, 7.755, 14.811], [2.585, 2.707, 17.204], [2.423, 9.692, 13.778], [0.793, 7.845, 19.026], [7.145, 7.961, 12.774], [3.991, 0.386, 13.969], [10.179, 4.529, 17.266], [1.188, 6.182, 17.233], [10.362, 2.544, 17.229], [4.261, 1.927, 17.099], [8.83, 0.742, 18.98]]}, "structure_after_r2SCAN": {"cell_angstrom": [10.5, 10.5, 30.0], "elements": "O O O O Si Si O Si Si Si Si O O Si O O O O Si O O O Si O O O Si Si O Si Si Si Si O O O O Si O O O Si O Si O O O O Si O O O O O O Si Si O Si O O O O O Si O O O O Si O O Hf O O O O O O O O O O O O O O Hf O Hf O Hf O O Hf O O O O O Hf Hf O Hf O O O O O Hf O Hf Hf Hf O Hf O Hf O Hf O O O O O O Hf Hf Hf O Hf O O O Hf Hf Hf O O O O Hf Hf O O Te O Te O O Te Te O Te O O O O O O O O Zr Zr O O Te O", "tags": "111001101011111101001001001001000101011101111011100000110100111010100101112111121122211222112212121121212222222112221212121211122212112121121112111111111111111111111111", "positions_angstrom": [[8.669, 1.861, 12.145], [0.939, 8.452, 12.052], [1.713, 5.518, 11.255], [1.158, 9.436, 7.386], [10.282, 9.322, 8.192], [7.723, 5.885, 15.535], [6.988, 1.16, 10.229], [3.871, 9.848, 6.701], [9.973, 2.296, 12.991], [7.702, 5.45, 6.652], [3.717, 0.256, 9.571], [4.142, 6.674, 10.958], [1.874, 3.033, 10.568], [7.594, 7.575, 11.157], [6.594, 10.454, 12.405], [9.726, 2.076, 14.553], [6.388, 6.367, 6.453], [2.745, 6.996, 13.155], [8.786, 3.986, 9.045], [4.925, 8.612, 6.531], [10.289, 4.432, 9.547], [4.45, 1.598, 9.022], [5.206, 7.167, 7.214], [0.762, 1.528, 12.374], [5.641, 7.363, 8.778], [8.546, 9.056, 5.613], [3.128, 5.935, 12.002], [4.771, 2.083, 7.509], [7.656, 3.997, 5.918], [1.349, 4.457, 10.045], [1.164, 9.407, 5.774], [3.706, 4.853, 8.109], [9.131, 0.048, 6.016], [6.747, 6.255, 10.78], [3.899, 6.18, 7.173], [7.92, 3.6, 10.327], [9.299, 10.493, 7.645], [7.734, 9.465, 13.082], [7.177, 8.931, 10.314], [7.965, 9.734, 14.64], [9.624, 7.906, 7.732], [10.084, 8.775, 11.264], [3.797, 4.622, 12.678], [7.44, 2.368, 11.242], [4.806, 10.06, 10.558], [0.422, 7.996, 5.366], [2.337, 0.536, 10.347], [9.146, 9.676, 12.252], [5.349, 6.282, 9.952], [3.931, 3.467, 7.277], [6.352, 2.299, 7.377], [4.395, 0.877, 6.466], [0.125, 0.099, 5.309], [2.744, 9.601, 5.516], [6.96, 1.072, 18.869], [2.126, 1.704, 11.49], [9.46, 7.758, 6.096], [9.206, 7.389, 11.0], [7.792, 2.586, 6.723], [8.871, 6.288, 5.876], [8.57, 5.853, 14.078], [6.217, 2.847, 12.201], [8.816, 5.841, 16.751], [8.246, 1.367, 5.733], [6.385, 10.27, 10.787], [8.867, 2.793, 7.934], [10.107, 3.913, 12.617], [2.251, 5.004, 8.808], [7.91, 5.144, 8.258], [1.867, 8.351, 13.392], [3.472, 9.816, 8.288], [10.401, 9.403, 9.805], [2.79, 2.882, 19.034], [4.014, 8.032, 18.788], [2.31, 9.838, 24.443], [6.542, 9.787, 20.542], [1.545, 4.601, 18.681], [1.324, 6.332, 20.528], [6.93, 4.571, 18.77], [7.552, 6.34, 24.445], [4.328, 1.316, 18.533], [4.058, 4.702, 18.887], [2.624, 8.088, 22.626], [10.368, 9.843, 24.393], [10.364, 6.348, 24.4], [9.488, 4.589, 18.781], [1.321, 2.879, 20.537], [6.405, 1.091, 24.014], [5.155, 4.598, 22.433], [8.997, 6.344, 22.923], [6.56, 6.343, 20.54], [5.416, 8.076, 20.268], [5.155, 1.091, 22.428], [7.88, 4.593, 22.63], [8.022, 6.339, 19.079], [7.879, 1.092, 22.629], [4.012, 6.387, 20.784], [5.111, 6.35, 24.391], [9.251, 6.279, 20.768], [4.951, 2.775, 14.488], [6.409, 4.592, 24.017], [5.483, 1.091, 20.298], [7.879, 8.092, 22.632], [5.469, 4.6, 20.311], [2.628, 1.091, 22.626], [10.407, 1.092, 22.439], [10.366, 2.842, 24.394], [7.554, 9.842, 24.445], [2.625, 4.594, 22.62], [3.743, 9.84, 22.909], [5.112, 9.843, 24.382], [10.778, 1.079, 20.326], [2.738, 9.805, 18.989], [1.162, 1.09, 24.02], [10.406, 4.594, 22.44], [6.404, 8.091, 24.018], [1.771, 1.091, 18.843], [1.163, 4.591, 24.021], [8.148, 9.792, 17.057], [1.16, 8.089, 24.024], [1.344, 9.813, 20.542], [2.309, 6.337, 24.444], [9.315, 9.85, 20.763], [2.309, 2.844, 24.437], [6.548, 2.851, 20.552], [5.437, 9.332, 14.342], [8.026, 2.816, 19.061], [3.745, 6.342, 22.912], [8.995, 9.842, 22.922], [5.112, 2.843, 24.382], [10.709, 4.576, 20.394], [7.553, 2.842, 24.441], [6.834, 8.025, 18.724], [4.025, 9.937, 20.624], [8.997, 2.842, 22.92], [10.644, 8.097, 20.374], [3.744, 2.843, 22.907], [4.01, 2.792, 20.711], [9.276, 2.837, 20.73], [10.407, 8.089, 22.439], [4.266, 0.758, 15.81], [2.792, 6.354, 19.102], [8.037, 9.776, 19.086], [5.154, 8.09, 22.43], [3.42, 1.62, 12.421], [5.61, 4.209, 13.495], [8.313, 2.564, 16.924], [9.747, 1.463, 16.48], [0.517, 4.855, 15.022], [6.952, 7.328, 15.675], [0.898, 8.269, 16.687], [6.611, 9.171, 15.988], [9.346, 8.006, 18.868], [10.341, 5.578, 13.477], [2.335, 9.438, 16.833], [6.617, 4.696, 15.396], [4.901, 4.89, 9.241], [0.922, 8.035, 14.69], [3.206, 3.073, 16.929], [2.727, 9.671, 13.59], [1.486, 8.143, 18.795], [7.286, 7.94, 12.704], [4.276, 0.345, 13.826], [10.705, 4.807, 17.041], [1.59, 6.48, 16.975], [10.965, 2.837, 16.942], [4.854, 2.301, 16.679], [9.518, 1.045, 18.741]]}, "run_times": ["melt and quench of 2 cells with the learned potential PET-MAD, 64 runs (168 atoms): 2,189 to 7,628 s each on 4 vCPUs (AMD EPYC, Intel Xeon).", "r²SCAN relaxation, 128 runs (168 atoms): 124 to 956 s each on 16 vCPUs (AMD EPYC, Intel Xeon).", "HSE06 single point, 3 runs (168 atoms): 392 to 545 s each on 16 vCPUs (AMD EPYC)."]}